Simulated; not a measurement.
{"title": "HF breaking the Si–Ge back bond of (*Ge)(*GeH)(*Si)SiF, on Si₀.₅Ge₀.₅(100)-(2×1), with one H on each dimer atom, at site 2", "sort": "cleavage of a back bond", "process": "chemical etching, by neutral molecules or atoms in a vacuum, with no ions, light or solvent", "equation": "(*Ge)(*GeH)(*Si)SiF + HF(g) → (*GeH)(*Si)SiF₂ + *GeH", "notation": "A star marks an atom that is bound to the rest of the solid, a dot a dangling bond, and (g) one molecule or atom in the gas.", "surface": "Si₀.₅Ge₀.₅(100)-(2×1), with one H on each dimer atom. On the reacting Si atom, F took the place of H.", "molecules": ["HF, hydrogen fluoride"], "series": [{"series": "A molecule breaks one of a surface atom's bonds (the etchant: HF; the surface: Si₀.₅Ge₀.₅(100)-(2×1), with one H on each dimer atom; the site: 2; the bond: to *Ge (a back bond); the atom's end groups: F; the atom's bonds to the solid: 3)", "what_changes": "the proton's relay", "here": "none"}, {"series": "A molecule breaks one of a surface atom's bonds (the etchant: HF; the proton's relay: none; the surface: Si₀.₅Ge₀.₅(100)-(2×1), with one H on each dimer atom; the site: 2; the atom's end groups: F; the atom's bonds to the solid: 3; the kind of bond: one to the solid)", "what_changes": "the bond", "here": "to *Ge (a back bond)"}, {"series": "A molecule breaks one of a surface atom's bonds (the etchant: HF; the proton's relay: none; the surface: Si₀.₅Ge₀.₅(100)-(2×1), with one H on each dimer atom; the site: 2; the bond: to *Ge (a back bond); the atom's bonds to the solid: 3)", "what_changes": "the atom's end groups", "here": "F"}, {"series": "A molecule breaks one of a surface atom's bonds (the etchant: HF; the proton's relay: none; the atom's end groups: F; the atom's bonds to the solid: 3; the kind of bond: one to the solid)", "what_changes": "the surface and its site, and where an atom has unlike bonds the one that breaks", "here": "Si₀.₅Ge₀.₅(100)-(2×1), with one H on each dimer atom; site 2; (*Ge)(*GeH)(*Si)SiF; bond to *Ge (a back bond)"}, {"series": "A molecule breaks one of a surface atom's bonds (the etchant: HF; the proton's relay: none; the surface: Si₀.₅Ge₀.₅(100)-(2×1), with one H on each dimer atom; the site: 2; the atom's end groups at first: F; the kind of bond: one to the solid; the earlier steps' gas: HF)", "what_changes": "the number of earlier steps on that atom, and where an atom has unlike bonds the one that breaks", "here": "0, (*Ge)(*GeH)(*Si)SiF, bond to *Ge (a back bond)"}], "method": {"slab": "The slab was cut from the bulk crystal, with 7 atomic layers and an H-capped back. The lowest 2 layers and their H are held. For this record DFT relaxed all but the 32 held atoms of the slab's 80 (Ge₂₈Si₂₈H₂₃F), in a periodic cell of 11.07 by 11.07 Å at 90° (1.22 nm²) that is 25 Å high. The cell's sides and the held atoms' places were set beforehand, with our DFT code, another plane-wave PAW code.", "dft": "Plane-wave PAW DFT in VASP 6.6.1, with a cutoff of 500 eV, a 2×2 mesh of k-points shifted from Γ by 0.5 and 0.5 of a step, Gaussian smearing of 0.01 eV and a dipole correction. Each gas is one molecule in a box, at the same cutoff. The PAW datasets are VASP's F_GW_new, Ge_GW, Ge_d, H_GW and Si, whose projectors are applied in real space on slabs. Of an element's two, the one with the d shell as valence is for its atoms in the bonds that the search named, those that leave, those bound to N, O or F before the step, and a gas's. Structures were converged on r²SCAN+rVV10's own forces, to 0.03 eV/Å unless a doubt says otherwise, by our optimiser, in which a learned potential only chooses the next point. Each energy is then a single point from a fresh start, with its total moment held at a whole number. Where a closed shell on a slab had orbitals that polarise easily, or a narrow gap, a start with opposed moments was tried too, and a triplet if that won, if the gap was narrow or, in r²SCAN+rVV10, if one atom had filled and empty levels close together. A molecule with a small gap was tried at other total moments. Other methods began from r²SCAN+rVV10's moments, and on a slab kept an open shell's total. The lowest state is given, and that search can miss a lower one. The values in HSE06-D3(BJ), rev-vdW-DF2 and RPBE are such single points on r²SCAN+rVV10's structures, and not those methods' own minima or saddles. RPBE has no dispersion term, so can put a state that dispersion binds, as it does a large adsorbed molecule, far too high. Short launches in RPBE start each run, seed its spins, and print the charges of r²SCAN+rVV10's orbitals, which they then hold still. Their energies and forces, of which VASP can warn, aren't used. HSE06's exact exchange is on VASP's coarser grid (PRECFOCK = Fast), which by an estimate puts about 1% of such cases off by 0.02 to 0.05 eV, or over 10% of a small value.", "search": "Paths were searched with the potential PET-MAD (PET-MAD-S 1.6, learned from r²SCAN without spin), with D3(BJ) added. From 1 choice of reacting atoms it relaxed 95 poses with the bonds half made, tried to climb from 1 of them to saddles, and drove the bonds from 10 other starts, and found 11 paths, repeats included. 3 of the lowest paths were then tried in DFT. The record gives one that runs downhill from the gas if there is one, and otherwise the lowest, preferring those without side reactions. Each saddle has a negative curvature in DFT, and was followed down on both sides. A lower path, or another reaction altogether, may exist. Any barrier between the gas and the path's start wasn't searched for in DFT. Beside those counts, a second search from 21 new starts, with another learned potential, offered DFT one further path. The path that is given came from it. The lowest product was also sought by a second search, from new starts.", "clusters": "A value “on a cluster” is the slab's in HSE06-D3(BJ), plus the named method's less HSE06-D3(BJ)'s on H16F2Ge6Si3, which is cut from each structure around the reacting atoms, with H on its 12 cut bonds. A gas is its own cluster. Those runs are PySCF's, all-electron and scalar-relativistic (X2C), with density fitting and no counterpoise correction. The functionals are in x2c-TZVPPall with added diffuse functions, and the VV10 and rVV10 terms are evaluated on densities that were converged without them. Whatever the cluster leaves out, such as most of a molecule's binding by dispersion, stays the hybrid's. As a test of the cut, the change from r²SCAN+rVV10 to HSE06-D3(BJ) in the barrier differs by 0.01 eV between cluster and slab, or 1% of that value. In six steps of deposition, ωB97M-V's values on a cluster lay a mean 0.07 eV (6%) from its values on the whole slab in our DFT code, mostly binding more, and 0.19 eV (25%) for one adsorption.", "zero_point_terms": "They are harmonic, from the vibrations of 12 atoms at and around the reacting bonds, with all the others held. DFT's are from central differences of 0.03 Å, which soften the turning of an X–H, so that a free H₂'s or HF's reads up to about 200i cm⁻¹. "}, "known_errors": ["Where 17 saddles from the same search were set against experiments, mostly for small molecules on silicon and metals, r²SCAN+rVV10's energy from the gas was off by 0.38 eV on average (70% of their mean size), and too low in 16. Against seven measured activation energies of eliminations from silanes, halodisilanes and germanes in the gas, r²SCAN+rVV10 with zero-point terms was off by 0.18 eV on average (8%), and missed our mark on the changes between like reactions (0.28 eV off, or about 100% of their mean size). On those molecules ωB97M-V (7%) and CCSD(T) (5%) met our marks. The highest step of one atom's removal didn't predict the measured activation energies of eight whole etches of Si and SiO₂, and missed our mark. Three of those, all by halogens or their atoms, had a stage for which no path to a stable product was found, and the other five were off by 0.8 eV on average (about 80%). These checks, and any counts of repeated searches, are from calculations in our DFT code, another code. The quickest 26 of 28 steps that were searched afresh in both codes had the same sort of outcome, though in one a search found only a part of the path. Their r²SCAN+rVV10 barriers and other energies differed by a mean 0.018 eV (under 2%), and by at most 0.05 eV but for two reaction energies (0.13 and 0.28 eV), whose searches probably found different products. The other 2 weren't compared.", "In a random 44 steps with a whole barrier, a harder search from another seed moved that by a mean 0.04 eV (3%), and lowered no highest saddle by over 0.05 eV, but in two it found only a barrier 0.3 or 0.5 eV (5 or 48%) higher. Of eight with a partial or stray path, it lowered one by 1.05 eV (75% of those barriers' mean). Of 11 with no barrier, it gave a saddle in one. ", "Energies are electronic ones, extrapolated to no smearing, with no zero-point, thermal or entropy terms and no spin–orbit coupling. They hold for this slab and coverage, and the slab's size wasn't varied for this case."], "doubts": ["The alloy is one random arrangement, with each layer half Ge and every dimer Si–Ge, whereas Ge gathers at a real face."], "reacting_bonds": {"mechanism_searched": "The reacting Si atom gains F, and the Ge atom from which it parts gains H.", "site_and_mechanism": "directly", "bonds_to_form": ["Si49–F81", "Ge41–H82"], "bonds_to_break": ["F81–H82", "Si49–Ge41"]}, "outcome": "One saddle was found on the path.", "values": [{"quantity": "barrier", "definition": "The energy of the saddle less that of the path's start.", "eV": {"r²SCAN+rVV10": 1.46, "HSE06-D3(BJ)": 1.62, "rev-vdW-DF2": 1.39, "RPBE": 1.49, "ωB97M-V on a cluster": 1.65}, "agreement": "The slab's 3 methods with dispersion span 0.23 eV, or 16% of r²SCAN+rVV10's value.", "zero_point_term_to_add_eV": {"r²SCAN+rVV10": -0.12}}, {"quantity": "saddle's energy from the gas", "definition": "The energy of the saddle less that of the reactants apart. It's negative where the saddle lies below the gas's level.", "eV": {"r²SCAN+rVV10": 1.07, "HSE06-D3(BJ)": 1.28, "rev-vdW-DF2": 1.04, "RPBE": 1.42, "ωB97M-V on a cluster": 1.31}, "agreement": "The slab's 3 methods with dispersion agree on the sign, and span 0.24 eV, or 22% of r²SCAN+rVV10's value. RPBE, without dispersion, has the same sign as r²SCAN+rVV10.", "zero_point_term_to_add_eV": {"r²SCAN+rVV10": -0.06}}, {"quantity": "reverse barrier", "definition": "The energy of the saddle less that of the path's end.", "eV": {"r²SCAN+rVV10": 1.77, "HSE06-D3(BJ)": 1.78, "rev-vdW-DF2": 1.58, "RPBE": 1.59, "ωB97M-V on a cluster": 1.99}, "agreement": "The slab's 3 methods with dispersion span 0.20 eV, or 11% of r²SCAN+rVV10's value.", "zero_point_term_to_add_eV": {"r²SCAN+rVV10": -0.07}}, {"quantity": "adsorption energy", "definition": "The energy of the path's start less that of the reactants apart. It's negative where the gas binds, before it reacts. Only places near the reacting sites were searched.", "eV": {"r²SCAN+rVV10": -0.39, "HSE06-D3(BJ)": -0.33, "rev-vdW-DF2": -0.35, "RPBE": -0.07, "ωB97M-V on a cluster": -0.34}, "agreement": "The slab's 3 methods with dispersion agree on the sign, and span 0.06 eV, or 15% of r²SCAN+rVV10's value. RPBE, without dispersion, has the same sign as r²SCAN+rVV10.", "zero_point_term_to_add_eV": {"r²SCAN+rVV10": 0.06}}, {"quantity": "reaction energy", "definition": "The energy of the path's end less that of the reactants apart. It's negative where the step releases energy. The product is the minimum in which this path ends, and may not be the lowest.", "eV": {"r²SCAN+rVV10": -0.71, "HSE06-D3(BJ)": -0.5, "rev-vdW-DF2": -0.54, "RPBE": -0.17, "ωB97M-V on a cluster": -0.67}, "agreement": "The slab's 3 methods with dispersion agree on the sign, and span 0.21 eV, or 30% of r²SCAN+rVV10's value. RPBE, without dispersion, has the same sign as r²SCAN+rVV10.", "zero_point_term_to_add_eV": {"r²SCAN+rVV10": 0.01}}], "rate_constants": {"about": "log₁₀ of rates in s⁻¹ over one saddle at one site, by harmonic transition-state theory. Each takes its method's energies, and r²SCAN+rVV10's quantum vibrations of the atoms that the zero-point terms cover, with those under 50 cm⁻¹ raised to that. The spread is that of the methods with dispersion. It isn't the whole error, since tunnelling, other paths, anharmonic motion and the other atoms' entropy are left out. None is given where a barrier is too low for the theory, or from a molecule that the method binds by under 3kT. They haven't been checked against measurements, and aren't rates of growth or etching.", "tables": [{"of": "From the gas over the saddle. It's for a free site and an ideal gas at 1 Torr, and holds while adsorbed molecules mostly desorb again. None is given where they would mostly fill the site.", "rates": [{"celsius": 25, "log10_per_second": {"r²SCAN+rVV10": -13.9, "HSE06-D3(BJ)": -17.6, "rev-vdW-DF2": -13.4, "RPBE": -19.9, "ωB97M-V on a cluster": -18.0}, "spread_in_decades": 4.6}, {"celsius": 250, "log10_per_second": {"r²SCAN+rVV10": -6.7, "HSE06-D3(BJ)": -8.8, "rev-vdW-DF2": -6.4, "RPBE": -10.1, "ωB97M-V on a cluster": -9.0}, "spread_in_decades": 2.6}, {"celsius": 600, "log10_per_second": {"r²SCAN+rVV10": -2.7, "HSE06-D3(BJ)": -4.0, "rev-vdW-DF2": -2.6, "RPBE": -4.8, "ωB97M-V on a cluster": -4.1}, "spread_in_decades": 1.5}]}, {"of": "From the path's start over the saddle. The molecule can desorb instead, so this doesn't rank gases by how readily they react.", "rates": [{"celsius": 25, "log10_per_second": {"r²SCAN+rVV10": -10.5, "HSE06-D3(BJ)": -13.2, "rev-vdW-DF2": -9.4, "RPBE": null, "ωB97M-V on a cluster": -13.7}, "spread_in_decades": 4.3}, {"celsius": 250, "log10_per_second": {"r²SCAN+rVV10": -0.8, "HSE06-D3(BJ)": -2.3, "rev-vdW-DF2": -0.1, "RPBE": null, "ωB97M-V on a cluster": -2.6}, "spread_in_decades": 2.5}, {"celsius": 600, "log10_per_second": {"r²SCAN+rVV10": 4.4, "HSE06-D3(BJ)": 3.5, "rev-vdW-DF2": 4.8, "RPBE": null, "ωB97M-V on a cluster": 3.3}, "spread_in_decades": 1.5}]}, {"of": "Backwards from the path's end over the saddle.", "rates": [{"celsius": 25, "log10_per_second": {"r²SCAN+rVV10": -16.1, "HSE06-D3(BJ)": -16.2, "rev-vdW-DF2": -12.8, "RPBE": -13.0, "ωB97M-V on a cluster": -19.6}, "spread_in_decades": 6.8}, {"celsius": 250, "log10_per_second": {"r²SCAN+rVV10": -3.5, "HSE06-D3(BJ)": -3.6, "rev-vdW-DF2": -1.6, "RPBE": -1.7, "ωB97M-V on a cluster": -5.6}, "spread_in_decades": 4.0}, {"celsius": 600, "log10_per_second": {"r²SCAN+rVV10": 3.2, "HSE06-D3(BJ)": 3.2, "rev-vdW-DF2": 4.3, "RPBE": 4.3, "ωB97M-V on a cluster": 2.0}, "spread_in_decades": 2.3}]}]}, "notes": ["A separate search over sites and conformers found no product of this equation alone that lies more than 0.05 eV below this path's."], "states": {"about": "All of these are r²SCAN+rVV10's, unless a key names another method. An atom's number is its place in the cell, and a bonded neighbour is any atom within about 1.3 times the sum of the covalent radii, which at a saddle can be a mere contact. Energies count from the surface before the step, with any arriving gas far away. An imaginary wavenumber is from DFT's curvature along a direction that the optimiser's model gave, so its size is roughly a lower limit. Stiff vibrations are the harmonic ones above 1300 cm⁻¹, of the atoms around the reacting bonds alone. A slab's gap and edges are those of the whole thin slab at its k-points, surface states and underside included, so they aren't the material's own. Those points omit Γ, so they can overstate even the slab's gap, and serve only to compare states. Where a molecule has no bound empty level, its LUMO is a state of its box. The dipole is the whole cell's, and is positive where its positive end is on top. Bader's charges are left out where their basins were doubtful, and on a slab with covalent bonds between like atoms, where their signs can mislead. Hirshfeld's are on another scale, and are usually several times smaller. ", "in_order": [{"state": "the surface before the step", "is": "a minimum", "lengths_Å": {"Si49–Ge41": 2.39}, "stiff_vibrations_per_cm": [2082, 2091], "bonded_neighbours_Å": {"Ge41": "Si49 2.39, Ge36 2.44, Ge56 2.45, Ge33 2.45", "Si49": "F80 1.61, Si42 2.36, Ge41 2.39, Ge52 2.46"}, "hirshfeld_charges_e": {"Ge41": -0.02, "Si49": 0.19}, "gap_eV": {"r²SCAN+rVV10": 1.62, "HSE06-D3(BJ)": 2.02}, "band_edges_from_the_vacuum_eV": {"r²SCAN+rVV10": {"highest_filled": -5.23, "lowest_empty": -3.6}, "HSE06-D3(BJ)": {"highest_filled": -5.46, "lowest_empty": -3.44}}, "dipole_e_Å": -0.11}, {"state": "the arriving gas", "is": "a molecule of HF", "lengths_Å": {"F81–H82": 0.92}, "stiff_vibrations_per_cm": [4055], "bonded_neighbours_Å": {"F81": "H82 0.92", "H82": "F81 0.92"}, "hirshfeld_charges_e": {"F81": -0.22, "H82": 0.22}, "homo_lumo_gap_eV": {"r²SCAN+rVV10": 9.72, "HSE06-D3(BJ)": 10.73}}, {"state": "the path's start", "is": "a minimum", "energy_eV": -0.39, "lengths_Å": {"Si49–F81": 3.52, "Ge41–H82": 4.41, "F81–H82": 0.94, "Si49–Ge41": 2.39}, "stiff_vibrations_per_cm": [2081, 2090, 3726], "bonded_neighbours_Å": {"Ge41": "Si49 2.39, Ge36 2.44, Ge56 2.45, Ge33 2.45", "Si49": "F80 1.65, Si42 2.36, Ge41 2.39, Ge52 2.45", "F81": "H82 0.94", "H82": "F81 0.94"}, "hirshfeld_charges_e": {"Ge41": -0.02, "Si49": 0.18, "F81": -0.19, "H82": 0.15}, "gap_eV": {"r²SCAN+rVV10": 1.6, "HSE06-D3(BJ)": 2.0}, "dipole_e_Å": -0.09}, {"state": "the saddle", "is": "a saddle", "energy_eV": 1.07, "lengths_Å": {"Si49–F81": 1.93, "Ge41–H82": 1.89, "F81–H82": 1.09, "Si49–Ge41": 2.82}, "angles_deg": {"H82–F81–Si49": 80, "Ge41–Si49–F81": 74, "F81–H82–Ge41": 160, "Si49–Ge41–H82": 46}, "imaginary_wavenumber_per_cm": 552, "stiff_vibrations_per_cm": [1561, 2082, 2085], "bonded_neighbours_Å": {"Ge41": "H82 1.89, Ge36 2.44, Ge56 2.45, Ge33 2.47, Si49 2.82", "Si49": "F80 1.63, F81 1.93, Si42 2.36, Ge52 2.47, Ge41 2.82", "F81": "H82 1.09, Si49 1.93", "H82": "F81 1.09, Ge41 1.89"}, "hirshfeld_charges_e": {"Ge41": -0.04, "Si49": 0.25, "F81": -0.1, "H82": 0.07}, "gap_eV": {"r²SCAN+rVV10": 1.66, "HSE06-D3(BJ)": 2.05}, "dipole_e_Å": -0.15}, {"state": "the path's end", "is": "a minimum", "energy_eV": -0.71, "lengths_Å": {"Si49–F81": 1.6, "Ge41–H82": 1.54, "F81–H82": 2.24, "Si49–Ge41": 3.57}, "stiff_vibrations_per_cm": [2024, 2081, 2108], "bonded_neighbours_Å": {"Ge41": "H82 1.54, Ge36 2.41, Ge33 2.42, Ge56 2.43", "Si49": "F81 1.60, F80 1.62, Si42 2.42, Ge52 2.43", "F81": "Si49 1.60", "H82": "Ge41 1.54"}, "hirshfeld_charges_e": {"Ge41": 0.04, "Si49": 0.33, "F81": -0.19, "H82": -0.08}, "gap_eV": {"r²SCAN+rVV10": 1.77, "HSE06-D3(BJ)": 2.16}, "dipole_e_Å": -0.21}]}, "structures": {"about": "Positions in Å of the reacting groups and the atoms that hold them, with the vacuum along +z. The minima and saddles are r²SCAN+rVV10's. The slab is periodic in its plane, so two bonded atoms may be printed a cell apart.", "the path's start": "Ge33 2.72 5.50 12.62; Ge36 5.54 2.77 12.38; Ge41 4.21 4.07 13.96; Si42 7.00 6.86 13.84; Si49 6.08 5.06 15.06; Ge52 7.79 3.30 15.17; Ge56 3.26 2.17 15.16; F80 5.71 5.56 16.58; F81 5.42 8.18 16.54; H82 5.49 7.26 16.72", "the saddle": "Ge33 2.72 5.46 12.61; Ge36 5.57 2.80 12.41; Ge41 4.24 4.09 14.00; Si42 7.02 6.88 13.85; Si49 6.40 5.22 15.40; Ge52 7.82 3.22 15.20; Ge56 3.25 2.16 15.14; F80 7.12 5.65 16.80; F81 4.79 5.86 16.28; H82 4.36 5.28 15.46", "the path's end": "Ge33 2.66 5.50 12.54; Ge36 5.55 2.77 12.34; Ge41 4.09 4.02 13.79; Si42 7.04 6.86 14.01; Si49 6.77 5.25 15.80; Ge52 7.92 3.18 15.25; Ge56 3.25 2.19 15.16; F80 7.82 5.76 16.92; F81 5.45 5.20 16.69; H82 5.04 5.01 14.49"}, "run_times": ["search for the step's paths with the learned potential PET-MAD and D3(BJ) (82 atoms): 1,472 s on 16 vCPUs (AMD EPYC).", "starts for a second search with the learned potential PET-MAD and D3(BJ) (82 atoms): 261 s on 8 vCPUs (AMD EPYC).", "searches for saddles and their ends with a learned potential, and not DFT (82 atoms): 38 s on one shared H100.", "single points on a second search's paths with the learned potential PET-MAD and D3(BJ) (82 atoms): 37 s on 4 vCPUs (AMD EPYC).", "search for the lowest product with the learned potential PET-MAD and D3(BJ) (82 atoms): 146 s on 16 vCPUs (AMD EPYC).", "first guesses at the step's saddles with the learned potential PET-MAD and D3(BJ) (82 atoms): 362 s on 16 vCPUs (AMD EPYC).", "relaxations with a learned potential, and not DFT (82 atoms): 26 s on one shared H100.", "checks of the proposed structures with the learned potential PET-MAD and D3(BJ) (82 atoms): 23 s on 8 vCPUs (AMD EPYC).", "single points of a molecule or a capped cluster in HSE06-D3(BJ), ωB97M-V, r²SCAN+rVV10, in a triple-zeta basis, in PySCF, 4 runs (25 to 27 atoms): 303 to 377 s each on 16 vCPUs (AMD EPYC, Intel Xeon).", "single points of a molecule or a capped cluster in HSE06-D3(BJ), ωB97M-V, r²SCAN+rVV10, in a triple-zeta basis, in PySCF (2 atoms): 10 s on 8 vCPUs (AMD EPYC)."]}